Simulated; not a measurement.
{"material": "amorphous Al₄₉Ca₂₁Ge₁₆Si₁₄ oxide", "family": "silicate glasses and oxynitrides", "design": {"base": "Al", "second": "Ca", "second_percent": 21, "third": "Si", "third_percent": 14, "fourth": "Ge", "fourth_percent": 16, "nitrogen": 0}, "nominal_atomic_percent": {"Al": 19.25, "Ca": 8.25, "Ge": 6.29, "O": 60.71, "Si": 5.5}, "method": "One cell of this glass, which learned potentials quenched from the melt and DFT then relaxed. One cell's values scatter about the glass's. Springs kept the hot anions from pairing. So fast a quench leaves more disorder than a real glass has, and the composition may really crystallise or unmix. VASP then calculated the cells in r²SCAN+rVV10 at one k-point, without spin. A cell counts as relaxed if no force is over 0.15 eV/Å. A learned potential proposes how the ions follow a strain or a field, and directions in which it slides are pinned. That can leave one cell's modulus a fifth too high. The moduli are Voigt's averages, an upper bound. Neighbours are counted within 1.32 times the cation's usual distance to its three nearest anions, and their means are over the cations. The mean bond length averages each kind of bond's median. The formation energy is from the elements' crystals and molecules, whose runs had their own cutoff and k-meshes, with no correction. The electrons' responses are plain r²SCAN's. The spectrum is of independent electrons on a finer mesh, with the empty bands raised by HSE06's shift. Tauc's line is fitted where α is 30,000 to 200,000 per cm, and no gap is given where it ends well below the cells' lowest transitions. The index is at 633 nm, from ε∞ in a finite field, with that spectrum's dispersion.", "check_against_measurements": {"summary": "Against measurements on dense films and bulk glasses of oxides and oxynitrides, this method's mean error, and its root-mean-square error in a change, were: density 1% low and 5% (45 cases); Young's modulus 18% low and 21% (29 cases); index 1% high and 3% (34 cases); dielectric constant κ 3% low and 37% (76 cases); Tauc gap 13% low and 23% (31 cases, and 1 with no value). Over amorphous materials of all sorts, they were 1% high and 2% for 50 bond lengths, and 1% high and 13% for 53 coordination numbers. No formation energy or thermal conductivity was compared.", "properties": {"density": {"bar": "met", "least_change_taken_as_resolved": "12%"}, "Young's modulus": {"bar": "missed, with an error in a change of 21% (23% among films), against a bar of 11% and 64% for predicting no change", "least_change_taken_as_resolved": "26%"}, "refractive index": {"bar": "missed, with an error in a change of 4.1% among films, against a bar of 3.5% and 19% for predicting no change", "least_change_taken_as_resolved": "7%"}, "dielectric constant κ": {"bar": "missed, with an error in a change of 37% (45% among films), against a bar of 15% and 90% for predicting no change", "least_change_taken_as_resolved": "45%"}, "Tauc gap": {"bar": "missed, with an error in a change of 23%, against a bar of 9% and 39% for predicting no change", "least_change_taken_as_resolved": "26%"}, "mean bond length": {"bar": "missed, with an error in a change of 2.7% among films, against a bar of 2% and 22% for predicting no change", "least_change_taken_as_resolved": "4%"}, "mean coordination number": {"bar": "missed, with an error in a change of 13% (15% among films), against a bar of 10% and 69% for predicting no change", "least_change_taken_as_resolved": "17%"}}}, "atoms_in_the_cell": {"Al": 20, "Ca": 8, "Ge": 6, "O": 62, "Si": 6}, "density_g_per_cm3": 2.979, "youngs_modulus_gpa": 72.974, "mean_coordination": 4.55, "mean_bond_length_angstrom": 1.93, "formation_energy_ev_per_atom": -2.969, "static_dielectric_constant": 7.459, "refractive_index": 1.621, "tauc_gap_ev": 5.704, "bulk_modulus_gpa": 55.791, "shear_modulus_gpa": 28.461, "electronic_dielectric_constant": 2.586, "hse06_gap_between_levels_at_gamma_ev": 5.45, "failures": [], "structure_from_the_learned_potential": {"cubic_cell_side_angstrom": 11.125, "positions_angstrom": {"Al": [[4.133, 3.908, 9.887], [1.465, 1.15, 6.102], [4.304, 10.952, 7.21], [9.275, 8.344, 4.332], [9.278, 3.37, 9.995], [2.11, 9.057, 2.263], [8.931, 4.642, 7.143], [10.379, 7.082, 8.671], [7.392, 2.206, 3.138], [8.28, 5.384, 3.555], [1.706, 10.242, 10.357], [3.699, 4.66, 1.655], [9.313, 5.441, 1.021], [1.588, 3.244, 3.535], [6.72, 4.919, 8.421], [6.168, 1.095, 5.352], [7.706, 7.808, 9.738], [6.53, 4.19, 5.406], [7.635, 8.057, 1.931], [3.448, 11.095, 4.288]], "Ca": [[1.275, 2.532, 10.19], [6.179, 8.749, 6.273], [0.177, 6.333, 5.426], [6.898, 1.66, 8.321], [10.371, 8.582, 0.691], [6.4, 5.833, 0.379], [7.513, 0.343, 0.51], [3.847, 3.054, 6.564]], "Ge": [[10.095, 2.801, 1.898], [9.793, 0.137, 9.548], [1.043, 5.971, 2.158], [4.824, 8.656, 3.444], [0.277, 3.533, 7.357], [2.68, 8.451, 7.765]], "O": [[3.094, 6.74, 7.902], [4.77, 9.974, 4.591], [9.061, 8.788, 2.613], [7.992, 6.279, 1.953], [9.356, 7.269, 10.079], [3.514, 0.619, 2.624], [1.775, 9.099, 9.054], [4.542, 7.357, 4.684], [4.645, 4.634, 0.218], [1.286, 2.11, 7.563], [6.695, 5.894, 4.321], [2.004, 9.947, 3.916], [8.627, 1.84, 1.932], [9.135, 10.939, 7.9], [9.139, 10.178, 10.727], [10.789, 6.335, 1.135], [2.609, 4.444, 9.22], [10.957, 8.579, 4.707], [3.821, 8.797, 2.079], [4.187, 1.169, 8.312], [2.116, 5.089, 1.131], [10.771, 3.645, 8.978], [3.264, 10.965, 10.434], [7.632, 3.705, 4.058], [3.032, 0.283, 6.057], [1.893, 2.489, 5.057], [8.491, 9.105, 5.81], [1.068, 4.95, 3.637], [4.76, 4.648, 5.165], [4.666, 5.721, 2.629], [8.384, 4.539, 11.015], [7.133, 8.196, 0.264], [1.409, 4.903, 7.018], [8.797, 1.599, 9.871], [10.536, 3.068, 0.24], [4.228, 9.252, 7.577], [4.598, 1.619, 4.555], [7.647, 8.767, 8.226], [0.402, 0.324, 9.867], [6.492, 8.479, 3.127], [3.318, 3.229, 2.719], [0.44, 10.931, 5.798], [6.709, 6.379, 9.336], [5.32, 3.898, 8.615], [8.163, 3.807, 8.555], [9.891, 6.03, 7.375], [1.444, 7.526, 2.761], [0.809, 6.469, 9.152], [3.577, 2.365, 10.505], [1.818, 8.537, 6.221], [7.313, 0.832, 4.145], [10.071, 3.615, 6.24], [0.406, 2.29, 2.687], [10.312, 8.621, 7.818], [6.282, 2.628, 6.253], [9.29, 6.548, 4.408], [7.263, 5.132, 6.717], [5.806, 2.279, 2.268], [5.98, 11.108, 6.694], [1.28, 9.582, 0.81], [5.838, 0.857, 10.275], [9.551, 4.401, 2.484]], "Si": [[8.956, 9.35, 7.386], [4.261, 0.986, 9.971], [0.991, 9.542, 5.209], [4.375, 1.942, 2.927], [5.087, 5.908, 4.166], [1.963, 5.68, 8.416]]}}, "structure_relaxed_by_dft": {"cubic_cell_side_angstrom": 11.104, "positions_angstrom": {"Al": [[4.135, 3.894, 9.869], [1.463, 1.141, 6.108], [4.302, 10.929, 7.2], [9.251, 8.329, 4.327], [9.261, 3.382, 9.97], [2.091, 9.042, 2.264], [8.919, 4.644, 7.105], [10.365, 7.077, 8.639], [7.394, 2.193, 3.133], [8.261, 5.37, 3.546], [1.702, 10.225, 10.343], [3.688, 4.646, 1.645], [9.29, 5.423, 1.015], [1.597, 3.228, 3.532], [6.711, 4.911, 8.405], [6.165, 1.091, 5.348], [7.684, 7.807, 9.716], [6.516, 4.182, 5.396], [7.609, 8.042, 1.934], [3.438, 11.076, 4.281]], "Ca": [[1.277, 2.555, 10.19], [6.17, 8.73, 6.257], [0.2, 6.328, 5.391], [6.901, 1.651, 8.304], [10.331, 8.573, 0.679], [6.386, 5.834, 0.371], [7.49, 0.337, 0.516], [3.83, 3.053, 6.572]], "Ge": [[10.087, 2.794, 1.9], [9.779, 0.159, 9.525], [1.038, 5.955, 2.142], [4.793, 8.625, 3.448], [0.281, 3.526, 7.341], [2.679, 8.431, 7.757]], "O": [[3.113, 6.722, 7.9], [4.754, 9.951, 4.588], [9.037, 8.773, 2.609], [7.971, 6.266, 1.949], [9.334, 7.259, 10.043], [3.514, 0.616, 2.613], [1.758, 9.089, 9.033], [4.506, 7.333, 4.698], [4.645, 4.626, 0.218], [1.302, 2.109, 7.565], [6.667, 5.869, 4.308], [1.995, 9.93, 3.913], [8.624, 1.824, 1.927], [9.105, 10.946, 7.875], [9.119, 10.169, 10.697], [10.759, 6.33, 1.127], [2.612, 4.422, 9.194], [10.928, 8.564, 4.696], [3.803, 8.782, 2.07], [4.176, 1.167, 8.3], [2.103, 5.063, 1.105], [10.76, 3.649, 8.964], [3.268, 10.927, 10.424], [7.627, 3.691, 4.055], [3.027, 0.272, 6.052], [1.896, 2.468, 5.051], [8.469, 9.096, 5.795], [1.071, 4.932, 3.625], [4.739, 4.625, 5.168], [4.625, 5.716, 2.632], [8.344, 4.53, 10.991], [7.126, 8.201, 0.265], [1.422, 4.891, 6.993], [8.782, 1.616, 9.858], [10.513, 3.105, 0.243], [4.228, 9.231, 7.567], [4.594, 1.61, 4.549], [7.63, 8.767, 8.209], [0.412, 0.341, 9.854], [6.465, 8.439, 3.137], [3.313, 3.225, 2.717], [0.436, 10.9, 5.817], [6.688, 6.378, 9.311], [5.318, 3.881, 8.597], [8.162, 3.814, 8.527], [9.888, 6.024, 7.34], [1.442, 7.504, 2.771], [0.812, 6.46, 9.12], [3.581, 2.357, 10.501], [1.815, 8.494, 6.208], [7.3, 0.817, 4.133], [10.05, 3.592, 6.218], [0.425, 2.27, 2.675], [10.296, 8.624, 7.799], [6.283, 2.622, 6.245], [9.266, 6.534, 4.404], [7.246, 5.135, 6.7], [5.809, 2.278, 2.26], [5.975, 11.081, 6.685], [1.263, 9.562, 0.812], [5.84, 0.844, 10.247], [9.532, 4.394, 2.482]], "Si": [[8.939, 9.354, 7.367], [4.258, 0.976, 9.957], [0.985, 9.518, 5.211], [4.375, 1.94, 2.92], [5.057, 5.889, 4.169], [1.97, 5.665, 8.393]]}}, "run_times": ["melt and quench on the learned potential PET-MAD-S 1.6 (with VASP's single points, to correct its pressure), 6 runs (97 to 104 atoms): 7,165 to 9,199 s each on 4 vCPUs (AMD EPYC, Intel Xeon).", "r²SCAN+rVV10 relaxation in VASP, 6 runs (97 to 104 atoms): 341 to 2,656 s each on 16 vCPUs (AMD EPYC, Intel Xeon).", "r²SCAN response to a field in VASP, 4 runs (97 to 104 atoms): 755 to 2,628 s each on 16 vCPUs (AMD EPYC, Intel Xeon).", "r²SCAN+rVV10 force constants in VASP, 4 runs (97 to 104 atoms): 928 to 1,425 s each on 16 vCPUs (AMD EPYC, Intel Xeon).", "r²SCAN+rVV10 elastic constants in VASP, 6 runs (97 to 104 atoms): 1,405 to 2,613 s each on 16 vCPUs (AMD EPYC).", "HSE06 levels in VASP, 4 runs (97 to 104 atoms): 140 to 389 s each on 16 vCPUs (AMD EPYC, Intel Xeon).", "r²SCAN optical spectrum in VASP, 4 runs (97 to 104 atoms): 397 to 1,049 s each on 16 vCPUs (AMD EPYC, Intel Xeon)."]}